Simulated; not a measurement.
{"step": "Si–H + HCl → Si–Cl + H₂", "site": "a dangling bond on Si, backed by two Si and one Ge (a model of the Pb1 centre)", "place": "1.0 Å into the Si₀.₇₅Ge₀.₂₅ from interface 1, strained Si₀.₇₅Ge₀.₂₅(001) under SiO₂", "stack": "SiO₂ on strained Si₀.₇₅Ge₀.₂₅(001)", "series": ["a molecule that takes the H off one passivated site (at H109, a dangling bond on Si, backed by two Si and one Ge (a model of the Pb1 centre)) in a stack of SiO₂ on strained Si₀.₇₅Ge₀.₂₅(001), by the molecule", "the step X–H + HCl → X–Cl + H₂ (X is the site's own atom), at the dangling bonds in a stack of SiO₂ on strained Si₀.₇₅Ge₀.₂₅(001)"], "model": "The clean cell has 208 atoms and is 10.9 × 10.9 Å in the plane. It repeats 18 Å of Si₀.₇₅Ge₀.₂₅ and 12 Å of amorphous SiO₂, with no vacuum. In the plane the Si₀.₇₅Ge₀.₂₅ has r²SCAN's lattice constant of Si (a = 5.444 Å). The alloy is ordered, but its atoms that bond to the film's anions are all Si, and so are those that bear H. Its band edges are those of a 16-atom cell of another order, which in r²SCAN lay within 0.06 eV (about 10% of the gap) of the mean of six random 64-atom ones. The film is one small, fully bonded network of about 2.2 g/cm³, which stands in for the glass. The channel's atoms with one, two and three bonds to O number 2, 5 and 2 at interface 1, and 2, 5 and 0 at interface 2. The cell has the bonds of a model of SiO₂ on Si(001). That is one of 48 networks that were annealed by switching bonds under a model of springs, with six H atoms on chosen sorts of site. The learned potential PET-MAD relaxed the lowest, and r²SCAN chose among eight for a low energy, a clean gap, a small field in the channel and a usual density. The cell was aged until 47 anneals and pushes with PET-MAD proposed nothing that r²SCAN put 0.01 eV lower. r²SCAN then relaxed its atoms and its period. A real interface has many local structures, and this is only one. The disorder of so small a cell leaves a built-in field of about 0.5 V/nm in the film, in HSE06, which shifts its levels with depth. The alloy's order has two planes of pure Si and two of half Ge in turn, which a trend with depth will follow. The three planes beside interface 2 have no Ge.", "method": "Plane-wave PAW DFT in our DFT code, with waves that fade out about a cutoff of 510 eV and end at 561, the one k-point (¼, ¼, ¼) and 0.01 eV of Gaussian smearing. A model of springs sketched routes for this step, with its possible partners and the sides from which they meet. A learned potential followed those, and proposed 2 routes. The meta-GGA r²SCAN took a single point at each one's top, and relaxed the ends of the lowest 1, with all atoms free in a fixed lattice. It ran a climbing-image nudged elastic band of five inner images on 1 of them. The screened hybrid HSE06 then relaxed that route's ends and band again. The values in the double range-separated hybrid HISS are single points on HSE06's structures. The values in r²SCAN+rVV10 and the GGA RPBE are single points on r²SCAN's structures. The periodic images of each stage's fitted dipole are removed by this study's own model of layered dielectrics. Every functional's start, top and end were solved with a search for lower electronic states. This is one step at one site of one model, and another mechanism can be lower. The energies have no vibrations, tunnelling or temperature.", "known_errors": "Against 10 measured activation energies of H₂'s reaction with dangling bonds and of the H's loss, with zero-point terms, HSE06 was 0.35 eV off on average (16% of their size). That missed our marks, but beat predicting no change between like cases. The others' mean misses were: HISS 0.36 eV (17%), r²SCAN 0.39 eV (18%). At the Si and Ge of a channel, its barriers counted from H₂ in the gas were on average 0.33 eV too low (21%), and its energies to free an H atom 0.48 eV too high (18%). Some of the measured barriers count from H₂ dissolved in the oxide, which could move that first error by 0.1 eV (6%) either way. Those are all in Si, SiGe, SiC or SiO₂, and no other material's, passivant's or step's energy was checked. In 162 cases drawn at random, a wider search from another seed found a top over 0.1 eV lower in r²SCAN for 11, by up to 1.05 eV (65% of its barrier). In 124 cases, VASP's r²SCAN barrier on the same structures differed by 0.01 eV on average (0.9%). A site alone was relaxed once from the clean stack's structure, with no search for lower forms. ", "conventions": "The reaction energy is the end's less the start's. Each is this route's own local minimum, with the reactants or the products side by side, and their lowest form can lie well under it. Atoms keep their numbers in the clean stack, but for added ones and the site's own H, which follow those, and z runs across the layers. Each near atom is given in one periodic image, so a bond may cross the cell's edge. An IAO charge is an atom's charge in our DFT code's intrinsic atomic orbitals.", "bonds_in_HSE06": {"broken": ["Si102–H209", "Cl210–H211"], "formed": ["Si102–Cl210", "H209–H211"]}, "barrier_eV": {"HSE06": 1.18, "HISS": 1.34, "r²SCAN": 1.12, "r²SCAN+rVV10": 1.11, "RPBE": 1.05}, "reverse_barrier_eV": {"HSE06": 0.92, "HISS": 1.04, "r²SCAN": 0.92, "r²SCAN+rVV10": 0.92, "RPBE": 0.79}, "reaction_energy_eV": {"HSE06": 0.26, "HISS": 0.3, "r²SCAN": 0.2, "r²SCAN+rVV10": 0.19, "RPBE": 0.26}, "eV over the neutral passivated site alone and HCl in the gas": {"start": {"HSE06": 0.87, "HISS": 0.75, "r²SCAN": 0.62, "r²SCAN+rVV10": 0.34, "RPBE": 1.44}, "top": {"HSE06": 2.05, "HISS": 2.08, "r²SCAN": 1.75, "r²SCAN+rVV10": 1.45, "RPBE": 2.49}, "end": {"HSE06": 1.13, "HISS": 1.04, "r²SCAN": 0.83, "r²SCAN+rVV10": 0.53, "RPBE": 1.7}}, "eV over the neutral passivated site alone and H₂ in the gas": {"start": {"HSE06": 0.58, "HISS": 0.49, "r²SCAN": 0.56, "r²SCAN+rVV10": 0.47, "RPBE": 0.87}, "top": {"HSE06": 1.76, "HISS": 1.82, "r²SCAN": 1.69, "r²SCAN+rVV10": 1.59, "RPBE": 1.92}, "end": {"HSE06": 0.83, "HISS": 0.78, "r²SCAN": 0.77, "r²SCAN+rVV10": 0.67, "RPBE": 1.14}}, "reaction_energy_between_the_separated_parts_eV": {"HSE06": 0.29, "HISS": 0.26, "r²SCAN": 0.06, "r²SCAN+rVV10": -0.13, "RPBE": 0.57}, "agreement_of_the_functionals": {"spread_of_the_barrier": "0.29 eV, or 25% of HSE06's barrier", "all_give_the_reaction_energy_one_sign": true}, "paths": {"HSE06": {"distance_along_it_angstrom": [0.0, 0.87, 1.86, 2.87, 3.81, 4.62, 5.54], "uncorrected_energy_eV": [0.0, 0.1, 0.44, 1.18, 0.76, 0.39, 0.26], "lengths_angstrom": {"Si102–H209": [1.47, 1.47, 1.5, 1.8, 2.2, 2.55, 2.89], "Si102–Cl210": [3.28, 3.19, 3.02, 2.6, 2.2, 2.13, 2.11], "H209–H211": [2.52, 1.88, 1.35, 0.81, 0.75, 0.74, 0.74], "Cl210–H211": [1.28, 1.28, 1.33, 2.0, 2.21, 2.33, 2.39]}}, "r²SCAN": {"distance_along_it_angstrom": [0.0, 0.94, 1.96, 2.87, 3.82, 4.65, 5.54], "uncorrected_energy_eV": [0.0, 0.12, 0.49, 1.13, 0.69, 0.31, 0.2], "lengths_angstrom": {"Si102–H209": [1.47, 1.47, 1.52, 1.79, 2.22, 2.56, 2.92], "Si102–Cl210": [3.3, 3.2, 3.0, 2.62, 2.22, 2.14, 2.12], "H209–H211": [2.53, 1.83, 1.3, 0.81, 0.75, 0.74, 0.73], "Cl210–H211": [1.28, 1.29, 1.36, 1.98, 2.23, 2.38, 2.41]}}}, "hydrogen's_vibrations_in_r²SCAN": {"moving_atoms_with_all_others_held": ["H209", "H211"], "harmonic_modes_per_cm": {"start": [303, 349, 614, 706, 2292, 2896], "top": ["259i", 521, 698, 833, 1227, 3284], "end": [269, 360, 518, 615, 742, 4497]}, "zero_point_energy_to_add_eV": {"barrier": {"H": -0.037, "D": -0.026}, "reverse_barrier": {"H": -0.027, "D": -0.019}, "reaction_energy": {"H": -0.01, "D": -0.007}}}, "rates": {"about": "Estimates as (kT/h) exp(−barrier/kT), with any zero-point term above, and with no entropy or tunnelling. They are for atoms that already lie as at that end, so the supply of a reactant isn't in them. A barrier under 0.15 eV has none, nor has a path with no top between its ends, or an end that is held or that lies over a dip. The isotope ratio is from the harmonic partition functions of the modes above. An error of 0.1 eV is a factor of 18 at 125 °C, and of 6 at 400 °C.", "forward at 125 °C": {"log10_per_second": {"HSE06": -1.5, "HISS": -3.6, "r²SCAN": -0.8, "r²SCAN+rVV10": -0.7, "RPBE": 0.1}, "spread_in_decades": 3.7, "rate_over_that_with_D_for_every_moving_H": 1.8}, "forward at 400 °C": {"log10_per_second": {"HSE06": 4.6, "HISS": 3.4, "r²SCAN": 5.0, "r²SCAN+rVV10": 5.1, "RPBE": 5.6}, "spread_in_decades": 2.2, "rate_over_that_with_D_for_every_moving_H": 1.6}, "reverse at 125 °C": {"log10_per_second": {"HSE06": 1.6, "HISS": 0.1, "r²SCAN": 1.6, "r²SCAN+rVV10": 1.6, "RPBE": 3.3}, "spread_in_decades": 3.2, "rate_over_that_with_D_for_every_moving_H": 1.9}, "reverse at 400 °C": {"log10_per_second": {"HSE06": 6.5, "HISS": 5.6, "r²SCAN": 6.5, "r²SCAN+rVV10": 6.5, "RPBE": 7.4}, "spread_in_decades": 1.8, "rate_over_that_with_D_for_every_moving_H": 1.8}}, "electrons_in_HSE06": {"gap of Si₀.₇₅Ge₀.₂₅, eV": 0.91, "start": {"iao_charges": {"H209": -0.08, "Cl210": -0.13, "H211": 0.23, "Si102": 0.04}}, "top": {"iao_charges": {"H209": 0.04, "Cl210": -0.46, "H211": 0.13, "Si102": 0.25}}, "end": {"iao_charges": {"H209": 0.01, "Cl210": -0.26, "H211": -0.01, "Si102": 0.23}}}, "ends_in_HSE06": {"start": [{"atom": "H209", "bonds_angstrom": {"Si102": 1.467}}, {"atom": "Cl210", "bonds_angstrom": {"H211": 1.278}}, {"atom": "H211", "bonds_angstrom": {"Cl210": 1.278}}, {"atom": "Si102", "bonds_angstrom": {"H209": 1.467, "Si94": 2.326, "Si97": 2.344, "Ge91": 2.371}, "bond_angles_degrees": [103.4, 108.2, 109.1, 110.6, 112.0, 113.4]}], "end": [{"atom": "H209", "bonds_angstrom": {"H211": 0.737}}, {"atom": "Cl210", "bonds_angstrom": {"Si102": 2.107}}, {"atom": "H211", "bonds_angstrom": {"H209": 0.737}}, {"atom": "Si102", "bonds_angstrom": {"Cl210": 2.107, "Si97": 2.34, "Ge91": 2.366, "Si94": 2.373}, "bond_angles_degrees": [84.1, 101.2, 107.7, 112.2, 116.2, 134.3]}]}, "near_atoms_in_HSE06_angstrom": {"start": {"H211": [1.3, 1.1, 1.41], "H209": [-0.28, 0.43, -0.43], "Si102": [0.3, 0.04, -1.72], "Cl210": [2.34, 0.97, 0.67], "O152": [-2.25, 0.93, 0.52], "O197": [1.53, -2.14, 0.31], "Si97": [1.94, -1.52, -1.12], "O191": [-0.17, 2.85, 0.46], "Si125": [-1.75, 2.48, 0.71], "Si138": [1.19, -2.39, 1.86], "O173": [-0.42, -2.51, 2.12], "O171": [-2.98, -1.5, -0.27], "Si94": [-1.38, -0.92, -3.02], "O177": [1.76, -1.17, 2.73], "Si123": [-3.48, -0.13, 0.43], "Ge91": [1.33, 1.84, -2.88], "Si101": [-2.47, -2.37, -1.55], "O144": [-1.41, -3.51, -1.04], "O108": [3.46, -0.95, -1.27], "O107": [2.14, -2.76, -2.15], "Si131": [0.85, 4.13, 0.43], "O190": [2.19, 3.81, -0.4], "O166": [2.68, 1.18, 3.5], "Si124": [2.98, -0.43, 3.48], "Si99": [2.94, 3.06, -1.64], "O208": [4.19, 2.13, -1.12], "Si104": [-0.4, -4.7, -1.57], "Si81": [2.69, 0.5, -4.28], "O157": [4.38, -0.68, 2.71]}, "top, those over 0.1 Å from the start": {"H211": [0.0, 0.0, 0.0], "H209": [-0.63, -0.32, -0.39], "Si102": [0.49, -0.04, -1.78], "Cl210": [1.83, 0.73, 0.31], "O197": [1.55, -2.31, 0.25], "Si97": [2.07, -1.6, -1.1], "O177": [1.82, -1.18, 2.62], "O108": [3.6, -1.07, -1.24], "O107": [2.23, -2.8, -2.18], "O190": [2.22, 3.77, -0.29], "O166": [2.72, 1.26, 3.25], "Si124": [2.98, -0.36, 3.35]}, "end, those over 0.1 Å from the start": {"H211": [-0.86, -1.02, 0.22], "H209": [-0.81, -1.75, 0.16], "Si102": [0.51, 0.01, -1.7], "Cl210": [0.86, 0.64, 0.28], "O152": [-2.22, 0.9, 0.37], "O197": [1.61, -2.38, 0.21], "Si97": [2.05, -1.68, -1.18], "O191": [-0.33, 3.1, 0.45], "Si138": [1.31, -2.43, 1.8], "O173": [-0.27, -2.52, 2.16], "O171": [-3.22, -1.52, -0.33], "Si94": [-1.37, -0.83, -2.86], "O177": [1.93, -1.12, 2.46], "O108": [3.53, -1.01, -1.23], "O107": [2.29, -2.85, -2.26], "Si131": [0.83, 4.22, 0.47], "O190": [2.13, 3.72, -0.32], "O166": [2.79, 1.3, 3.12], "Si124": [3.05, -0.31, 3.28], "O208": [4.1, 2.08, -1.03], "O157": [4.5, -0.63, 2.65]}}, "run_times": ["r²SCAN relaxation in our DFT code (208 atoms): 37 s on 16 vCPUs (AMD EPYC).", "r²SCAN single point with a search for lower states in our DFT code, 5 runs (208 to 210 atoms): 97 to 399 s each on 16 vCPUs (AMD EPYC, Intel Xeon).", "sketches of the reaction's routes from a model of springs: 4 s on 2 vCPUs (AMD EPYC).", "searches for saddles and their ends with a learned potential, and not DFT (210 atoms): 29 s on one shared H100.", "r²SCAN single point in our DFT code, 2 runs (210 atoms): 40 to 187 s each on 16 vCPUs (AMD EPYC, Intel Xeon).", "r²SCAN relaxation of a reaction's end in our DFT code, 2 runs (210 atoms): 149 to 157 s each on 16 vCPUs (AMD EPYC 9755, Intel Xeon).", "r²SCAN elastic band in our DFT code (210 atoms): 1,175 s on 16 vCPUs (Intel Xeon).", "r²SCAN relaxation of a reaction's end in our DFT code (208 atoms): 10 s on one H100.", "HSE06 relaxation in our DFT code (208 atoms): 221 s on 16 vCPUs (AMD EPYC).", "HSE06 single point with a search for lower states in our DFT code, 2 runs (208 atoms): 30 to 34 s each on one H100.", "HSE06 relaxation of a reaction's end in our DFT code, 2 runs (210 atoms): 230 to 259 s each on 16 vCPUs (AMD EPYC).", "HSE06 elastic band in our DFT code (210 atoms): 1,522 s on 32 vCPUs (AMD EPYC).", "HSE06 single point with a search for lower states in our DFT code, 3 runs (210 atoms): 701 to 971 s each on 32 vCPUs (AMD EPYC, AMD EPYC 9755, Intel Xeon).", "HSE06 relaxation of a reaction's end in our DFT code (208 atoms): 16 s on one H100.", "HISS single point with a search for lower states in our DFT code, 3 runs (210 atoms): 402 to 576 s each on 32 vCPUs (AMD EPYC).", "HISS single point with a search for lower states in our DFT code (208 atoms): 58 s on one H200.", "HISS single point with a search for lower states in our DFT code (208 atoms): 44 s on one H100.", "RPBE single point with a search for lower states in our DFT code, 5 runs (208 to 210 atoms): 51 to 118 s each on 16 vCPUs (AMD EPYC, Intel Xeon).", "r²SCAN+rVV10 single point with a search for lower states in our DFT code, 4 runs (208 to 210 atoms): 75 to 533 s each on 16 vCPUs (AMD EPYC, Intel Xeon).", "r²SCAN+rVV10 single point with a search for lower states in our DFT code (208 atoms): 10 s on one H100.", "r²SCAN displacements of hydrogen in our DFT code, 3 runs (210 atoms): 246 to 414 s each on 16 vCPUs (AMD EPYC, Intel Xeon)."]}